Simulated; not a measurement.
{"formula": "Ca2Au2In", "space_group": "P4/mbm", "property": "electric field gradients and quadrupole couplings", "method": {"name": "r²SCAN", "program": "dft", "known_error": "These runs use's own PAW data, which differ from the ground state's."}, "notes": ["The gradients are for atoms at rest. Vzz is the tensor's principal value of largest size. A coupling is the size of eQVzz/h, for the isotope's tabulated quadrupole moment Q (Stone, IAEA, INDC(NDS)-0833, 2021).", "Spin–orbit coupling is left out, which can move the gradients at and beside Au and In. In our tests it moved some heavy elements' by next to nothing, and Bi's in Bi₂Se₃ by over half."], "caution": "Some of these results are doubtful; see the notes after them.", "structure": {"cell": {"a": 7.84, "c": 3.958}, "sites": [["Ca", "4g", 0.1723, 0.6723, 0], ["Au", "4h", 0.3713, 0.8713, 0.5], ["In", "2b", 0, 0, 0.5]], "relaxed_in": "r²SCAN", "starting_structure": "a calculated one from the Alexandria database"}, "values": {"sites": {"Ca": {"Vzz_1e21_V_per_m2": 1.65, "asymmetry": 0.19, "isotope": "43Ca", "quadrupole_coupling_size_MHz": 1.63, "highest_NQR_line_MHz": 0.348}, "Au": {"Vzz_1e21_V_per_m2": 24.8, "asymmetry": 0.3, "Vzz_axis": "along c", "isotope": "197Au", "quadrupole_coupling_size_MHz": 328, "highest_NQR_line_MHz": 167}, "In": {"Vzz_1e21_V_per_m2": 8.18, "asymmetry": 0.0, "isotope": "115In", "quadrupole_coupling_size_MHz": 153, "highest_NQR_line_MHz": 25.5}}}, "ground_state": {"method": "r²SCAN", "program": "dft", "energy_above_hull_meV_per_atom": 31, "magnetic_order": "none"}, "notes_on_the_results": {"notes": ["By Löwdin's projections in the DFT code, Au's d orbitals hold 9.69 electrons, and dxy + dx²−y² − (dxz + dyz)/2 − dz² is 0.00, with z along the axis of Vzz. These counts move charge from anions to cations, so they compare only between sites with like neighbours, and to about 0.03 electron. A positive imbalance makes Vzz more positive, but uneven p orbitals, which aren't counted, often outweigh it.", "The gradient at Au is less sure than the known error says. Those of linear gold(I) were 11 to 38% too small, and those of square-planar gold(III) up to 1.9 mm/s off, most of all where the measured one is near zero.", "At Ca and In, a coarser mesh of k-points may change the gradient by up to a quarter, or by 0.04 × 10²¹ V/m² where it is small."]}, "run_times": {"this_property": ["r²SCAN single point with electric field gradients (10 atoms, 1,664 k-points): 2.2 min on 4 vCPUs (Intel Xeon).", "r²SCAN single point with electric field gradients on a coarser k-mesh as a check (10 atoms, 704 k-points): 40 s on 4 vCPUs (Intel Xeon).", "r²SCAN single point (10 atoms, 400 k-points): 29 s on 4 vCPUs (Intel Xeon).", "Together these used 13 vCPU-minutes."]}}